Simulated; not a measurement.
{"formula": "K3YIn2O6", "space_group": "C2/m", "property": "band gap", "method": {"name": "HSE06, without phonons or spin–orbit coupling, but for the values that name the coupling", "program": "dft", "known_error": "In our tests on crystals other than halides to which it gave 4 to 6 eV, HSE06 missed 14 measured band gaps by 0.4 eV on average, nearly always too narrow, and 28 edges of absorption by as much, either way."}, "notes": ["HSE06's band edges were sought on its k-mesh, at points where the ground state's bands lie at or near their edges, and where its own levels pointed to a narrower gap. So a place that symmetry doesn't fix is usually taken from those bands, and is only rough.", "Coordinates of k are in the reciprocal axes of the conventional cell."], "values": {"band_gap_eV": 4.07, "gap_type": "indirect", "valence_top_at": "near k = (0.64, 0, −0.03)", "conduction_bottom_at": "Γ", "least_direct_gap_eV": 4.3, "least_direct_gap_at": "Γ", "band_gap_with_spin_orbit_eV": 4.07}, "structure": {"cell": {"a": 5.805, "b": 10.055, "c": 6.46, "beta": 107.4}, "sites": [["K", "2a", 0, 0, 0], ["K", "4g", 0, 0.331, 0], ["Y", "2d", 0, 0.5, 0.5], ["In", "4h", 0, 0.1666, 0.5], ["O", "4i", 0.2214, 0, 0.688], ["O", "8j", 0.233, 0.3295, 0.6874]], "relaxed_in": "r²SCAN", "starting_structure": "a calculated one from the Alexandria database"}, "ground_state": {"method": "r²SCAN", "program": "dft", "energy_above_hull_meV_per_atom": 23, "band_gap_eV": 3.21, "magnetic_order": "none"}, "notes_on_the_results": {"notes": ["Spin–orbit coupling doesn't change the gap in r²SCAN on this structure, and so is taken not to change HSE06's."]}, "run_times": {"this_property": ["HSE06 single point with band energies (12 atoms, 30 k-points, bands at 6 k-points): 19 s on 16 vCPUs (Intel Xeon).", "r²SCAN+SOC single point with band energies (12 atoms, 60 k-points, with a search for the band edges over many further k-points): 21 s on 16 vCPUs (Intel Xeon).", "Together these used 11 vCPU-minutes.", "Of these, the runs added for a study of the band edges with spin–orbit coupling (methods run: r²SCAN+SOC) used 5.6 vCPU-minutes.", "A calculation may also rest on runs that weren't added for it."]}}